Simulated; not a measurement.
{"formula": "EuB2O4", "space_group": "Pbcn", "property": "effective masses", "method": {"name": "r²SCAN without spin–orbit coupling or phonons, as the bare bands' conductivity masses, averaged over each edge's carriers at 300 K", "program": "The DFT code and BoltzTraP2 26.3.1", "known_error": "We have no test on magnets or on bands as narrow as its holes', whose masses depend strongly on the functional, and whose real carriers often hop as small polarons."}, "notes": ["A carrier's mass is the harmonic mean over directions.", "The distance to the next band is the least at one k-point, among the states within 0.1 eV of the edge.", "A density-of-states mass is that of one band with both spins which would hold as many carriers.", "Spin–orbit coupling on its heavy atoms can change the masses markedly.", "The moments are held in their order, which a real crystal may have lost at 300 K. Another order, even of nearly the same energy, can halve or double a heavy mass.", "Values are capped at 50 mₑ. A heavier mass is only rough, and the interpolation's noise can make it far too light.", "r²SCAN puts europium's filled 4f states too high, so the holes here may be theirs where a real crystal's aren't.", "The remaining notes are on the crystal's structure and ground state.", "r²SCAN can make the volume of a compound of divalent Eu 5% too small.", "r²SCAN puts europium's filled 4f states too high, so the real gap may be much wider than r²SCAN's.", "r²SCAN can choose the wrong magnetic order, or give one to a crystal that really has none."], "caution": "Some of these results are doubtful; see the notes after them.", "structure": {"cell": {"a": 12.044, "b": 4.34, "c": 6.533}, "sites": [["Eu", "4c", 0, 0.2373, 0.25], ["B", "8d", 0.1944, 0.3281, 0.6271], ["O", "8d", 0.0911, 0.2329, 0.5949], ["O", "8d", 0.2111, 0.3525, 0.1479]], "relaxed_in": "r²SCAN", "starting_structure": "a measured one from the Crystallography Open Database"}, "values": {"electron_mass_mₑ": 0.5, "electron_masses_by_direction_mₑ": {"along c": 0.39, "along b": 0.57, "along a": 0.6}, "electron_density_of_states_mass_mₑ": 0.32, "effective_density_of_conduction_states_at_300_K_per_cm3": 4.5e+18, "conduction_bottom_at": "Γ", "distance_to_the_next_conduction_band_of_its_spin_eV": 0.73, "distance_to_the_conduction_bottom_of_the_other_spin_eV": 0.21, "hole_mass_mₑ": "over 50", "hole_masses_by_direction_mₑ": {"along c": "over 50", "along b": "over 50", "along a": "over 50"}, "hole_density_of_states_mass_mₑ": 37, "effective_density_of_valence_states_at_300_K_per_cm3": 5.6e+21, "valence_top_at": "Γ", "distance_to_the_next_valence_band_of_its_spin_eV": 0.0, "distance_to_the_valence_top_of_the_other_spin_eV": "over 3"}, "ground_state": {"method": "r²SCAN", "program": "dft", "energy_above_hull_meV_per_atom": 11, "magnetic_order": "ferromagnetic", "kind_of_order_is_decided_in_this_method": false}, "notes_on_the_results": {"notes": ["Holes, whose edge lies at Γ: 70 mₑ along c, 100 along b and 270 along a, with a harmonic mean of 110. Their density-of-states mass, that of one band with both spins which would hold as many carriers as all their valleys do, is 36.9 mₑ. At the edge's own wavevector, the next band of its spin lies 0.02 eV lower. Among the states within 0.1 eV of the edge, that vertical distance falls to zero. The other spin's edge lies about 5.23 eV lower.", "The gap of these bands, 0.34 eV, is well under HSE06's, 2.47, so their edges may be other states than the real ones, or have other shapes.", "A check of the slopes at some points suggests that the interpolation makes the holes about 7% too light.", "The remaining notes are on the crystal's structure and ground state.", "Going by its formulas, the lowest mixture of competing phases holds more trivalent Eu than the crystal does. r²SCAN binds that ion too weakly, and so puts the crystal too low against that mixture.", "The magnetic order is undecided, since the lowest states are too close to rank with confidence.", "The gap depends on the order: in r²SCAN and on the same k-points, another state, with opposed spins and no net moment, has a gap that is 0.09 eV wider."]}, "run_times": {"this_property": ["r²SCAN single point with band energies, 6 runs (28 atoms, 120 k-points, spin-polarised): from 30 s (bands at 75 k-points) to 95 s (bands at 320 k-points) on 16 vCPUs (AMD EPYC), summing to 5.2 min.", "BoltzTraP2, band interpolation and Boltzmann transport (28 atoms, 31 bands, 271 irreducible k-points): 25 s on 4 vCPUs (AMD EPYC).", "Together these used 85 vCPU-minutes."]}}